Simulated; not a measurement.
{"formula": "Sr3Al2O6", "space_group": "I4/mmm", "property": "Seebeck coefficient against doping and temperature", "of": {"carriers": "electrons"}, "method": {"name": "Boltzmann equation at a constant relaxation time, on r²SCAN's bands with spin–orbit coupling", "program": "The DFT code and BoltzTraP2 26.3.1", "known_error": "In our only tests with gaps over 1 eV in r²SCAN, on three oxides and TiCoSb, whose gaps reach 2.2 eV, it fell short of all 14 measured coefficients, typically by a third. Our checks add no k-points between the lines that a note describes, so a value can occasionally be off by several times what they show, above all where many bands cross near an edge, as in a supercell."}, "notes": ["Each mass is that of one parabolic band with as many electrons and the same conductivity or Seebeck coefficient.", "While one sign of carrier conducts, the coefficient depends on how the relaxation time changes with energy, and not on its length. The second set of values has scattering in proportion to the density of states, which in doped crystals missed measurements by more, nearly always falling short, and sometimes had the wrong sign.", "Doping only moves the Fermi level in the static crystal's bands, which is crude at 10²¹ per cm³. Phonon drag and polarons are left out, and whether the crystal can be so doped or so heated isn't calculated.", "The remaining notes are on the crystal's structure and ground state.", "The gap in r²SCAN is typically 20 to 30% too narrow, by our tests."], "caution": "Some of these results are doubtful; see the notes after them.", "structure": {"cell": {"a": 3.75, "c": 20.174}, "sites": [["Sr", "2a", 0, 0, 0], ["Sr", "4e", 0, 0, 0.1826], ["Al", "4e", 0, 0, 0.396], ["O", "4e", 0, 0, 0.307], ["O", "8g", 0, 0.5, 0.0858]], "relaxed_in": "r²SCAN", "starting_structure": "a calculated one from the Alexandria database"}, "values": {"net_doping_per_cm3": [1e+18, 1e+19, 1e+20, 1e+21], "seebeck_coefficient_microvolt_per_K": {"300 K": [-452, -261, -122, -41], "600 K": [-588, -392, -216, -77], "900 K": [-659, -461, -271, -105]}, "seebeck_coefficient_with_scattering_by_density_of_states_microvolt_per_K": {"300 K": [-387, -195, -36, -36], "600 K": [-489, -293, -118, -60], "900 K": [-564, -367, -185, -80]}, "seebeck_coefficient_by_axis_microvolt_per_K": {"a": {"300 K": [-457, -266, -130, -42], "600 K": [-598, -402, -225, -79], "900 K": [-667, -469, -278, -107]}, "c": {"300 K": [-426, -232, -67, 25], "600 K": [-511, -314, -126, 28], "900 K": [-559, -361, -167, 15]}}, "conductivity_over_relaxation_time_1e18_per_ohm_m_s": {"300 K": [0.041, 0.41, 3.6, 25], "600 K": [0.034, 0.33, 3.1, 25], "900 K": [0.029, 0.29, 2.8, 24]}, "conductivity_over_relaxation_time_by_axis_1e18_per_ohm_m_s": {"a": {"300 K": [0.051, 0.51, 4.6, 37], "600 K": [0.045, 0.44, 4.2, 36], "900 K": [0.041, 0.4, 4.0, 35]}, "c": {"300 K": [0.022, 0.21, 1.4, 1.5], "600 K": [0.012, 0.11, 0.84, 1.5], "900 K": [0.0068, 0.066, 0.54, 1.4]}}, "fermi_level_above_the_conduction_band_bottom_eV": {"300 K": [-0.07, 0.0, 0.09, 0.27], "600 K": [-0.21, -0.09, 0.05, 0.27], "900 K": [-0.38, -0.2, -0.01, 0.26]}, "conductivity_mass_in_electron_masses": {"300 K": [0.68, 0.69, 0.79, 1.1], "600 K": [0.84, 0.84, 0.91, 1.1], "900 K": [0.96, 0.97, 1.0, 1.2]}, "seebeck_mass_in_electron_masses": {"300 K": [0.72, 0.74, 0.99, 1.4], "600 K": [1.0, 1.1, 1.2, 1.3], "900 K": [1.2, 1.2, 1.2, 1.3]}, "highest_power_factor_over_relaxation_time_1e10_W_per_m_K2_s": {"300 K": 7.3, "600 K": 19, "900 K": 30}, "doping_at_that_power_factor_per_cm3": {"300 K": 3e+20, "600 K": 4e+20, "900 K": 5e+20}, "seebeck_coefficient_at_that_power_factor_microvolt_per_K": {"300 K": -88, "600 K": -134, "900 K": -152}, "with_a_coefficient_of_at_least_100_microvolt_per_K": {"highest_power_factor_over_relaxation_time_1e10_W_per_m_K2_s": {"300 K": 6.9}, "doping_at_that_power_factor_per_cm3": {"300 K": 2e+20}, "seebeck_coefficient_at_that_power_factor_microvolt_per_K": {"300 K": -100}}, "gap_of_these_bands_eV": 2.64}, "ground_state": {"method": "r²SCAN", "program": "dft", "energy_above_hull_meV_per_atom": 43, "magnetic_order": "none"}, "notes_on_the_results": {"notes": ["The bands have a gap of 2.64 eV, against a gap of 2.64 eV without spin–orbit coupling.", "Within 0.3 eV of their bottom, the conduction bands have minima at Γ (one valley) and at the zone-boundary point k = (0.5, 0.5, 0) (one valley, 0.14 eV higher). Here k is in the reciprocal axes of the conventional cell. Valleys with a barrier of under 15 meV between them count as one. Where two bands cross, the interpolation can make the crossing look like a valley.", "The sums count the calculated bands' states within 1.2 eV of the band edges, with BoltzTraP2's limit on the Fermi function's argument (fd._FD_XMAX) set to 60. For the second set, our script finds the mean squared velocity at each energy in bins of 0.005 meV, on up to eight randomly shifted k-meshes.", "BoltzTraP2 interpolated the bands from 394 k-points that symmetry leaves distinct, and misses further points near the edges by about 1 meV. The crystal's lattice planes lie up to 10.1 Å apart, so each k-point near a band edge was put on a line of 16 across the zone, at right angles to those planes. As a check, the sums were repeated with lines of half as many, and with a Fourier series that is smoother from one line to the next, each time with other random shifts. That changes the given tables of Seebeck coefficients and conductivities by 1% or less, with a coefficient's size taken as at least 86 μV/K and at most 500.", "The values without an axis are for grains of all orientations side by side. It can conduct under 5% as well along c as it does at best, so the coefficient there is of little use.", "The highest power factor is sought among the dopings of 10¹⁷ to 10²¹ per cm³ that give the coefficient the carriers' own sign, and leave the Fermi level within 0.5 eV of the gap. At 300 K its coefficient is under 100 μV/K in size, so the carriers' own conduction of heat would leave a poor thermoelectric."]}, "run_times": {"this_property": ["r²SCAN+SOC single point with band energies, 3 runs (11 atoms, 72 k-points): from 9 s (bands at 35 k-points) to 11 s (bands at 80 k-points) on 16 vCPUs (AMD EPYC), summing to 29 s.", "r²SCAN+SOC single point with band energies, 2 runs (11 atoms, 72 k-points): 95 s (bands at 136 k-points) and 2.4 min (bands at 137 k-points) on 4 vCPUs (Intel Xeon).", "BoltzTraP2, band interpolation and Boltzmann transport, 3 runs (11 atoms, 5 bands): from 15 s (219 irreducible k-points) to 16 s (394 irreducible k-points) on 4 vCPUs (AMD EPYC), summing to 47 s.", "BoltzTraP2, band interpolation and search for valleys (11 atoms, 5 bands, 127 irreducible k-points): 4 s on 4 vCPUs (AMD EPYC).", "Together these used 27 vCPU-minutes."]}}